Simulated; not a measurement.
{"subject": "2H-MoS₂ with Te on 2.08% of the S sites (7.7×10²⁰ cm⁻³)", "series": ["Dopants on 2.08% of the S sites of 2H-MoS₂ (7.7×10²⁰ cm⁻³)", "Te on S in 2H-MoS₂"], "host": {"name": "2H-MoS₂", "space_group": "P6_3/mmc", "conventional_vectors_ang": {"a": [3.173, 0.0, 0.0], "b": [-1.587, 2.748, 0.0], "c": [0.0, 0.0, 12.436]}, "about": "Its lattice was relaxed beforehand in our DFT code, with r²SCAN+rVV10. It's the bulk layered crystal, and not a monolayer. Where the cell has several layers, only one holds a dopant.", "conduction_edge_at": "0.53 of the way from Γ to K", "valence_edge_at": "Γ"}, "cell": {"about": "One neutral dopant in a periodic cell with the undoped lattice, so the dopants form an ordered array, all of them substitutional, with no pairs, clusters or compensating defects. It doesn't show whether so much can be dissolved, or how much of it would be active in a real sample. In particular, one neutral dopant can't form a negative DX centre by taking another's electron.", "formula": "Mo24S47Te", "nearest_dopants_apart_ang": 11.0, "vectors_ang": [[0.0, 10.992, 0.0], [-9.52, 5.496, 0.0], [0.0, 0.0, 12.436]]}, "structure": {"method": "r²SCAN+rVV10 in VASP 6.6.1 (our patched build), on a k-mesh of 3×3×3, through Γ, with our own optimiser. PBEsol first relaxed 6 starts with no symmetry in a cell of 72 atoms: the dopant on its site, with its neighbours moved out or in, with a bond broken in either of two ways, and shaken. r²SCAN+rVV10 then relaxed the lowest few there, each with the symmetry that it nearly had, and the best once more with no symmetry and a bond stretched. A form with less symmetry is taken only if it's lower by about 0.03 eV. In r²SCAN+rVV10, a dopant whose valence differs from the replaced atom's began with a moment, and unless one is given lost it, or was lower without it. A hybrid's own relaxation, which wasn't run, might trap a carrier that this leaves free.", "site": "S site, beside 3 Mo", "point_group": "3m", "keeps_the_site's_symmetry": true, "dopant's_move_ang": 0.35, "bonds_ang": ["Mo 2.688", "Mo 2.688", "Mo 2.688"], "the_replaced_atom's_bonds_ang": ["Mo 2.405", "Mo 2.405", "Mo 2.405"], "atoms_near_the_dopant_ang": ["Te 0.000 0.000 0.000", "Mo 0.000 1.877 1.925", "Mo -1.625 -0.938 1.925", "Mo 1.625 -0.938 1.925", "S -1.603 2.776 0.375", "S 3.205 0.000 0.375", "S 1.603 2.776 0.375", "S -1.603 -2.776 0.375", "S -3.205 0.000 0.375", "S 1.603 -2.776 0.375", "S 0.000 1.845 -2.788", "S -1.598 -0.923 -2.788", "S 1.598 -0.922 -2.788", "S 0.000 0.000 3.423", "Mo 3.177 1.834 1.934", "Mo 0.000 -3.668 1.934", "Mo -3.177 1.834 1.934"]}, "lattice_strain": {"method": "r²SCAN+rVV10 in VASP 6.6.1 (our patched build): the doped cell's stress, less the undoped cell's and corrected for the plane waves' cutoff and the forces left on its atoms, over the host's stiffness. This is the strain that would free the cell, to first order, averaged over the dopant's orientations. It includes the free carriers' own effect. The bands below are at the undoped lattice, and the gap's further change is the undoped host's under this strain, in r²SCAN+rVV10.", "known_error": "Against measured lattices, for 17 dopants in Si, Ge, diamond, GaAs, GaSb and two oxides, the median error in the strain over the dopants' density was 0.25 Å³, or 9%, with every sign right, which passed our check. In those oxides, Nb's in SrTiO₃ was 1% too large, and Sn's in In₂O₃ 37% too small. It has no layered host.", "mean_linear_strain_percent": 0.401, "by_axis_percent": {"across c": 0.192, "along c": 0.818}, "linear_strain_over_the_dopants'_density_ang3": 5.21, "gap's_further_change_eV": 0.041}, "bands": {"method": "Each method is a self-consistent run in VASP 6.6.1 (our patched build) on the structure above, with a Gaussian smearing of 0.08 eV and no spin–orbit coupling. Our own script unfolds its orbitals by projecting them on the host's Bloch states. A doped cell's band edge is where most of the weight of the host's edge state has gone, so the dopant's own states may lie in the gap beyond it. Where the dopant splits degenerate states, an edge or valley is the mean of those that fold onto one k-point of the cell. Changes are from the same cell with no dopant, and an edge's own shift is against the mean potential at the cores of the host's atoms beyond the dopant's neighbours. A share on an atom is that of the weight within all the atoms' spheres. Carriers count as free where over half of their orbital (or 35%, if that gives a whole number of them) lies on the host's few states nearest the edge, or nearly all on its nearest dozen, and the edge itself holds some. Two filled orbitals that share one such state evenly count as one. The plane waves reach 330 eV, with the PAW files Mo_sv, S_GW and Te_GW.", "known_error": "It missed our check on the differences between one host's dopants. In our tests on F in ZnO and Al in Si, a cutoff of 620 eV with finer grids moved the meta-GGAs' change of gap, Fermi level and mass by at most 1%. For Al in 54 atoms of Si, a finer k-mesh moved HSE06's by 3%, 1% and under 1%. The array's shape matters. For 147 dopants in two shapes of cell, scaled to one concentration, r²SCAN's change of gap differed by a median of 0.012 eV (28% of it), and for one in ten by over 0.04 eV, or more than its own size.", "HSE06, a screened hybrid": {"k_mesh": "2×2×2, shifted off Γ", "spin": "It was run without spin.", "outcome": "It gives no free carriers.", "undoped_gap_eV": 1.489, "gap_change_eV": -0.043, "conduction_edge": {"shift_eV": -0.031, "weight_kept_percent": 94, "on_the_dopant_percent": 2.3, "split_between": [{"shift_eV": -0.047, "weight_percent": 80}, {"shift_eV": 0.042, "weight_percent": 17}]}, "valence_edge": {"shift_eV": 0.012, "weight_kept_percent": 99, "on_the_dopant_percent": 0.7}, "gap_between_the_cell's_filled_and_empty_bands_at_the_k_points_run_eV": 1.42, "next_valleys": [{"band": "conduction", "at": "K", "from_the_edge_when_undoped_eV": 0.001, "change_eV": 0.06}], "conduction_band_at_the_level_that_one_electron_for_each_dopant_would_reach": {"slope_over_the_undoped_band's": 1.04, "at_each_pair_of_k_points": [1.01, 1.07], "with_only_the_seven_nearest_put_down_to_the_array": 0.97, "with_the_array's_own_slowing": 0.89, "weight_kept_percent": 86, "on_the_dopant_percent": 1.1, "mostly_in_its_shell": "p", "on_the_replaced_atom_when_undoped_percent": 0.6}}, "r²SCAN, a meta-GGA": {"k_mesh": "5×5×5, through Γ", "spin": "It was run without spin.", "outcome": "It gives no free carriers.", "undoped_gap_eV": 1.03, "gap_change_eV": -0.034, "conduction_edge": {"shift_eV": -0.025, "weight_kept_percent": 98, "on_the_dopant_percent": 2.1, "split_between": [{"shift_eV": -0.041, "weight_percent": 79}, {"shift_eV": 0.039, "weight_percent": 19}]}, "valence_edge": {"shift_eV": 0.008, "weight_kept_percent": 99, "on_the_dopant_percent": 0.6}, "gap_between_the_cell's_filled_and_empty_bands_at_the_k_points_run_eV": 0.972, "next_valleys": [{"band": "conduction", "at": "K", "from_the_edge_when_undoped_eV": 0.064, "change_eV": 0.051}], "conduction_band_at_the_level_that_one_electron_for_each_dopant_would_reach": {"slope_over_the_undoped_band's": 1.07, "at_each_pair_of_k_points": [1.05, 1.08], "with_only_the_seven_nearest_put_down_to_the_array": 0.99, "with_the_array's_own_slowing": 0.93, "weight_kept_percent": 92, "on_the_dopant_percent": 1.0, "mostly_in_its_shell": "p", "on_the_replaced_atom_when_undoped_percent": 0.6}}, "TASK, a meta-GGA made for band gaps": {"k_mesh": "5×5×5, through Γ", "spin": "It was run without spin.", "outcome": "It gives no free carriers.", "undoped_gap_eV": 1.225, "gap_change_eV": -0.042, "conduction_edge": {"shift_eV": -0.031, "weight_kept_percent": 93, "on_the_dopant_percent": 2.1}, "valence_edge": {"shift_eV": 0.011, "weight_kept_percent": 99, "on_the_dopant_percent": 0.6}, "gap_between_the_cell's_filled_and_empty_bands_at_the_k_points_run_eV": 1.088, "next_valleys": [{"band": "conduction", "at": "K", "from_the_edge_when_undoped_eV": -0.072, "change_eV": 0.055}], "notes": ["The cell's own gap is narrower than that between these edges, since other states lie between them.", "In this method the undoped conduction band has another state 0.07 eV further into the gap than the edge that is followed, and so a narrower gap than is given."]}, "LAK, a meta-GGA made for gaps and bonding": {"k_mesh": "5×5×5, through Γ", "spin": "It was run without spin.", "outcome": "It gives no free carriers.", "undoped_gap_eV": 1.08, "gap_change_eV": -0.032, "conduction_edge": {"shift_eV": -0.023, "weight_kept_percent": 97, "on_the_dopant_percent": 2.0}, "valence_edge": {"shift_eV": 0.009, "weight_kept_percent": 99, "on_the_dopant_percent": 0.7}, "gap_between_the_cell's_filled_and_empty_bands_at_the_k_points_run_eV": 1.027, "next_valleys": [{"band": "conduction", "at": "K", "from_the_edge_when_undoped_eV": 0.039, "change_eV": 0.052}]}, "agreement": "The methods agree on the number of free carriers. At the undoped lattice the gap narrows in HSE06, r²SCAN, TASK and LAK."}, "run_times": ["PBEsol relaxation of a doped cell in VASP, 6 runs (72 atoms): 615 to 1,253 s each on 8 vCPUs (Intel Xeon).", "r²SCAN+rVV10 relaxation of a doped cell in VASP, 2 runs (72 atoms): 972 to 1,496 s each on 32 vCPUs (AMD EPYC, Intel Xeon).", "r²SCAN+rVV10 stress of the doped cell in VASP (72 atoms): 1,539 s on 32 vCPUs (AMD EPYC).", "r²SCAN+rVV10 stress of the undoped cell in VASP (72 atoms): 1,546 s on 32 vCPUs (AMD EPYC).", "r²SCAN bands of the doped cell in VASP (72 atoms): 1,110 s on 32 vCPUs (AMD EPYC).", "r²SCAN bands of the undoped cell in VASP (72 atoms): 1,108 s on 32 vCPUs (AMD EPYC).", "TASK bands of the doped cell in VASP (72 atoms): 1,081 s on 32 vCPUs (AMD EPYC).", "TASK bands of the undoped cell in VASP (72 atoms): 927 s on 32 vCPUs (Intel Xeon).", "LAK bands of the doped cell in VASP (72 atoms): 839 s on 32 vCPUs (AMD EPYC).", "LAK bands of the undoped cell in VASP (72 atoms): 1,018 s on 32 vCPUs (AMD EPYC).", "HSE06 bands of the doped cell in VASP (72 atoms): 5,813 s on 32 vCPUs (Intel Xeon).", "HSE06 bands of the undoped cell in VASP (72 atoms): 7,303 s on 32 vCPUs (AMD EPYC)."]}